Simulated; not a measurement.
{"material": "amorphous Ge₁₉As₁₀Te₇₁", "family": "selector and phase-change alloys", "design": {"base": "Te", "second": "Ge", "second_percent": 19, "third": "As", "third_percent": 10, "fourth": null, "fourth_percent": 0}, "nominal_atomic_percent": {"As": 10.0, "Ge": 19.0, "Te": 71.0}, "method": "One cell of this glass, which learned potentials quenched from the melt and DFT then relaxed. One cell's values scatter about the glass's. The melts were cooled under a load, which was chosen to bring six trial glasses near their measured densities. So fast a quench leaves more disorder than a real glass has, and the composition may really crystallise or unmix. VASP then calculated the cells in r²SCAN+rVV10 at one k-point, without spin. A cell counts as relaxed if no force is over 0.15 eV/Å. A learned potential proposes how the ions follow a strain or a field, and directions in which it slides are pinned. That can leave one cell's modulus a fifth too high. The moduli are Voigt's averages, an upper bound. Neighbours are counted within 0.4 Å of the sum of their covalent radii but not across four-membered rings, and their means are over the atoms. The mean bond length averages each kind of bond's median. The formation energy is from the elements' crystals and molecules, whose runs had their own cutoff and k-meshes, with no correction. The electrons' responses are plain r²SCAN's. The spectrum is of independent electrons on a finer mesh, with the empty bands raised by HSE06's shift. Tauc's line is fitted where α is 100,000 to 400,000 per cm. The index is at 1550 nm, from that spectrum alone. The index leaves out the defects' absorption, below the Tauc gap or under 0.25 eV in r²SCAN. A nearly gapless cell's index can be a fifth from the others'.", "check_against_measurements": {"summary": "Against measurements on chalcogenide films and glasses, this method's mean error, and its root-mean-square error in a change, were: density 3% low and 4% (32 cases, and 1 with no value); Young's modulus 14% low and 20% (32 cases); index 7% high and 11% (18 cases); dielectric constant κ 4% high and 24% (8 cases, and 2 with no value); Tauc gap 22% low and 29% (27 cases). Over amorphous materials of all sorts, they were 1% high and 2% for 50 bond lengths, and 1% high and 13% for 53 coordination numbers. Between like materials the Tauc gap did no better than predicting no change. There were too few cases to judge dielectric constant κ. No formation energy or thermal conductivity was compared.", "properties": {"density": {"bar": "met", "least_change_taken_as_resolved": "10%"}, "Young's modulus": {"bar": "missed, with an error in a change of 20%, against a bar of 13% and 44% for predicting no change", "least_change_taken_as_resolved": "22%"}, "refractive index": {"bar": "missed, with an error in a change of 11%, against a bar of 3.5% and 22% for predicting no change", "least_change_taken_as_resolved": "13%"}, "mean bond length": {"bar": "missed, with an error in a change of 2.7% among films, against a bar of 2% and 22% for predicting no change", "least_change_taken_as_resolved": "4%"}, "mean coordination number": {"bar": "missed, with an error in a change of 13% (15% among films), against a bar of 10% and 69% for predicting no change", "least_change_taken_as_resolved": "17%"}}, "failed": {"Tauc gap, between like materials": "an error in a change of 29%, against a bar of 9% and 24% for predicting no change"}}, "atoms_in_the_cell": {"As": 10, "Ge": 19, "Te": 71}, "density_g_per_cm3": 5.302, "youngs_modulus_gpa": 18.497, "mean_coordination": 2.62, "mean_bond_length_angstrom": 2.69, "formation_energy_ev_per_atom": 0.08, "bulk_modulus_gpa": 15.7, "shear_modulus_gpa": 7.094, "failures": [], "structure_from_the_learned_potential": {"cubic_cell_side_angstrom": 15.055, "positions_angstrom": {"As": [[0.151, 8.684, 4.48], [12.946, 5.201, 0.15], [6.637, 1.594, 6.988], [11.81, 9.288, 5.577], [4.806, 13.355, 3.09], [7.887, 3.802, 3.179], [1.75, 2.368, 7.083], [13.42, 14.224, 8.909], [0.861, 5.43, 6.971], [10.058, 3.825, 4.367]], "Ge": [[10.651, 5.307, 1.026], [4.428, 5.255, 12.046], [3.585, 13.894, 5.197], [0.399, 1.914, 0.913], [0.643, 2.873, 9.241], [9.611, 0.223, 9.246], [8.286, 12.137, 13.312], [2.907, 7.752, 9.393], [14.047, 10.46, 10.49], [12.589, 1.827, 14.251], [5.195, 14.642, 6.994], [1.509, 7.386, 2.82], [1.304, 14.692, 4.398], [8.178, 12.077, 2.316], [8.643, 7.06, 6.22], [1.409, 11.753, 8.232], [1.347, 10.832, 4.265], [11.171, 13.447, 0.249], [0.202, 9.985, 0.98]], "Te": [[10.822, 6.218, 3.494], [12.429, 7.728, 14.702], [12.088, 13.312, 3.823], [7.399, 14.038, 9.998], [5.185, 12.61, 12.291], [3.966, 8.259, 2.714], [11.922, 4.063, 13.052], [1.841, 14.944, 1.817], [9.74, 10.051, 2.222], [4.763, 5.59, 2.94], [14.962, 1.737, 5.311], [7.45, 6.4, 2.98], [9.209, 9.69, 5.271], [6.749, 0.516, 13.986], [14.941, 12.941, 10.704], [14.753, 9.574, 8.14], [13.517, 1.613, 10.045], [1.343, 4.883, 3.551], [6.543, 11.768, 4.33], [11.454, 3.447, 8.168], [9.141, 8.448, 8.511], [13.453, 9.697, 2.832], [5.372, 3.598, 5.814], [2.754, 11.076, 12.179], [14.431, 11.443, 14.091], [3.479, 10.512, 9.531], [11.543, 10.032, 11.074], [10.174, 12.852, 6.013], [6.176, 8.341, 13.911], [0.321, 9.065, 12.194], [10.738, 0.518, 6.832], [12.219, 11.223, 7.331], [9.575, 2.691, 10.207], [1.511, 14.876, 7.838], [10.449, 11.003, 14.604], [2.663, 2.163, 10.828], [1.949, 4.046, 0.88], [9.546, 6.621, 10.571], [6.748, 4.826, 13.155], [11.275, 13.53, 10.244], [9.709, 14.278, 2.322], [0.742, 7.539, 0.306], [5.965, 7.139, 6.376], [3.283, 11.278, 6.002], [14.746, 12.723, 5.156], [3.874, 14.554, 9.238], [3.905, 2.062, 3.999], [3.882, 7.74, 12.506], [13.659, 13.485, 1.009], [8.093, 0.757, 4.989], [10.639, 0.242, 13.555], [9.083, 4.29, 6.771], [4.12, 14.897, 13.544], [12.969, 2.201, 1.798], [5.64, 7.254, 9.123], [4.478, 4.641, 9.505], [6.571, 12.231, 0.318], [13.696, 5.742, 5.527], [6.855, 2.339, 11.892], [0.044, 5.403, 9.47], [6.949, 12.759, 7.526], [11.893, 7.201, 7.191], [12.161, 7.315, 11.056], [2.37, 11.19, 1.896], [2.438, 7.517, 6.68], [9.201, 3.136, 0.987], [2.17, 4.109, 12.782], [15.021, 1.217, 13.482], [6.048, 0.661, 2.847], [7.445, 9.903, 12.008], [9.674, 7.158, 14.519]]}}, "structure_relaxed_by_dft": {"cubic_cell_side_angstrom": 15.189, "positions_angstrom": {"As": [[0.173, 8.803, 4.481], [13.076, 5.231, 0.184], [6.823, 1.518, 7.049], [11.868, 9.521, 5.614], [4.917, 13.78, 2.93], [8.004, 3.84, 3.324], [1.606, 2.418, 7.07], [13.459, 14.458, 9.159], [0.781, 5.449, 7.141], [10.19, 3.964, 4.508]], "Ge": [[10.765, 5.381, 1.078], [4.554, 5.173, 12.05], [3.781, 14.81, 4.949], [0.463, 1.96, 0.916], [0.469, 2.863, 9.327], [9.669, 0.212, 9.268], [8.254, 12.192, 13.418], [2.936, 7.717, 9.472], [14.199, 10.722, 10.564], [12.707, 1.82, 14.43], [5.258, 14.779, 6.987], [1.406, 7.445, 2.773], [1.306, 14.819, 4.433], [8.149, 12.096, 2.292], [8.75, 7.209, 6.216], [1.532, 11.844, 8.15], [1.531, 10.879, 4.389], [11.289, 13.479, 0.302], [0.242, 10.186, 1.006]], "Te": [[10.845, 6.366, 3.527], [12.656, 7.76, 14.881], [11.984, 13.347, 3.958], [7.444, 14.058, 9.97], [5.407, 12.625, 12.217], [3.941, 8.131, 2.744], [11.982, 4.027, 13.243], [1.713, 15.017, 1.809], [9.765, 10.076, 2.376], [4.791, 5.459, 2.999], [14.928, 1.599, 5.374], [7.471, 6.409, 3.012], [9.255, 9.922, 5.371], [6.539, 0.744, 14.194], [15.008, 13.187, 10.938], [14.818, 9.752, 8.197], [13.525, 1.664, 10.364], [0.807, 4.999, 3.386], [6.383, 11.996, 4.236], [11.505, 3.392, 8.313], [9.299, 8.588, 8.55], [13.629, 9.89, 2.866], [5.564, 3.568, 6.009], [2.863, 11.07, 12.218], [14.631, 11.741, 14.274], [3.503, 10.509, 9.546], [11.783, 10.17, 11.359], [10.225, 13.088, 6.174], [6.385, 8.217, 13.924], [0.426, 9.373, 12.268], [11.045, 0.596, 7.028], [12.412, 11.445, 7.393], [9.59, 2.675, 10.339], [1.48, 15.031, 7.82], [10.445, 11.063, 14.828], [2.622, 2.158, 10.793], [2.144, 3.992, 1.086], [9.745, 6.726, 10.568], [6.994, 4.803, 12.928], [11.296, 13.694, 10.414], [9.813, 14.296, 2.394], [0.744, 7.741, 0.238], [6.027, 7.195, 6.415], [3.378, 11.271, 6.144], [14.993, 12.777, 5.075], [3.838, 14.636, 9.172], [3.593, 2.233, 4.532], [4.014, 7.662, 12.632], [13.776, 13.646, 1.063], [8.152, 0.677, 4.917], [10.722, 0.226, 13.819], [9.225, 4.402, 6.92], [4.179, 14.842, 13.429], [13.187, 2.221, 1.833], [5.666, 7.185, 9.153], [4.457, 4.548, 9.489], [6.553, 12.123, 0.271], [13.79, 5.809, 5.716], [6.876, 2.22, 11.839], [15.119, 5.426, 9.629], [6.94, 12.814, 7.533], [11.941, 7.456, 7.249], [12.343, 7.449, 11.094], [2.531, 11.134, 1.992], [2.323, 7.554, 6.815], [9.327, 3.198, 1.104], [2.413, 3.908, 12.945], [15.163, 1.271, 13.616], [6.486, 0.692, 2.687], [7.68, 9.847, 12.105], [9.867, 7.202, 14.621]]}}, "run_times": ["melt and quench on a learned NEP in LAMMPS, and an anneal on PET-MAD-S 1.6, 6 runs (100 atoms): 865 to 895 s each on 4 vCPUs (AMD EPYC).", "r²SCAN+rVV10 relaxation in VASP, 6 runs (100 atoms): 563 to 1,686 s each on 16 vCPUs (AMD EPYC, Intel Xeon).", "r²SCAN response to a field in VASP, 2 runs (100 atoms): 2,148 to 2,879 s each on 16 vCPUs (AMD EPYC, Intel Xeon).", "r²SCAN+rVV10 force constants in VASP, 2 runs (100 atoms): 689 to 979 s each on 16 vCPUs (AMD EPYC, Intel Xeon).", "r²SCAN+rVV10 elastic constants in VASP, 6 runs (100 atoms): 742 to 2,289 s each on 16 vCPUs (AMD EPYC, Intel Xeon).", "HSE06 levels in VASP, 4 runs (100 atoms): 165 to 339 s each on 16 vCPUs (AMD EPYC, Intel Xeon).", "r²SCAN optical spectrum in VASP, 4 runs (100 atoms): 483 to 895 s each on 16 vCPUs (AMD EPYC).", "r²SCAN response to a field in VASP, with no result, 2 runs: 88 to 146 s each on 16 vCPUs (AMD EPYC)."]}